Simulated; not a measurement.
{"formula": "C5H6BiCl4N", "space_group": "Cc", "property": "phonon spectrum", "method": {"name": "harmonic phonons by finite displacements in r²SCAN+rVV10", "program": "Our DFT code for the forces and phonopy 4.13 for the interpolation, with our own scripts for the force constants and sums", "known_error": "In our tests of r²SCAN, 11 of 136 crystals with a measured structure had an imaginary mode, and in 7 crystals whose lowest mode was at 20i to 73i cm⁻¹, VASP's lay within 9 cm⁻¹ of it."}, "notes": ["The LO–TO splitting is from Born charges and ε∞ found by perturbation theory in our DFT code with r²SCAN.", "The optical frequencies at Γ are without the shift of the longitudinal modes.", "The zone's boundary is listed only where a wave doubles the cell.", "A negative frequency is an imaginary one.", "Wavevectors q are in the reciprocal axes of the conventional cell.", "The vibrations are calculated without spin–orbit coupling, which can shift them with such heavy atoms.", "The remaining notes are on the crystal's structure and ground state.", "Without spin–orbit coupling, the gap in r²SCAN+rVV10 of a compound of Pb, Bi or Po can be far wider than the real one, as it is in PbTe and Bi₂Te₃.", "With spin–orbit coupling a gap in r²SCAN+rVV10 is usually too narrow, so it needn't be nearer the real one than the gap without."], "caution": "Some of these results are doubtful; see the notes after them.", "structure": {"cell": {"a": 12.552, "b": 13.019, "c": 7.13, "beta": 118.15}, "sites": [["N", "4a", 0.0233, 0.1662, 0.0009], ["H", "4a", 0.0621, 0.2361, 0.0076], ["H", "4a", 0.0899, 0.0829, 0.5381], ["H", "4a", 0.1804, 0.0916, 0.0551], ["H", "4a", 0.2607, 0.4292, 0.4264], ["H", "4a", 0.3659, 0.2615, 0.4535], ["H", "4a", 0.3746, 0.4076, 0.9662], ["Bi", "4a", 0.4702, 0.0855, 0.9917], ["C", "4a", 0.037, 0.014, 0.5175], ["C", "4a", 0.0888, 0.0807, 0.028], ["C", "4a", 0.353, 0.4283, 0.454], ["C", "4a", 0.4086, 0.3353, 0.4674], ["C", "4a", 0.4174, 0.4814, 0.9776], ["Cl", "4a", 0.1033, 0.4098, 0.9301], ["Cl", "4a", 0.1093, 0.2832, 0.4515], ["Cl", "4a", 0.3275, 0.0729, 0.56], ["Cl", "4a", 0.3263, 0.2183, 0.009]], "relaxed_in": "r²SCAN+rVV10", "starting_structure": "a measured one from the Crystallography Open Database"}, "values": {"has_imaginary_modes": null, "highest_frequency_cm-1": 3379, "optical_frequencies_at_gamma_cm-1": [31, 37, 43, 44, 46, 55, 59, 64, 65, 67, 68, 72, 79, 89, 92, 93, 97, 102, 103, 109, 115, 117, 119, 121, 126, 128, 130, 131, 135, 142, 158, 174, 185, 202, 204, 255, 261, 275, 283, 393, 395, 408, 411, 618, 619, 648, 649, 691, 697, 764, 768, 892, 892, 902, 906, 1011, 1011, 1019, 1020, 1026, 1028, 1047, 1049, 1062, 1062, 1079, 1079, 1079, 1080, 1180, 1181, 1212, 1213, 1292, 1294, 1366, 1367, 1406, 1407, 1507, 1508, 1569, 1569, 1638, 1639, 1660, 1660, 3156, 3156, 3182, 3182, 3207, 3207, 3210, 3210, 3216, 3216, 3371, 3373], "highest_longitudinal_frequency_at_gamma_cm-1": 3379, "frequencies_at_zone_boundary_cm-1": {"q = (1, 0, 0)": [-11, -9, 24, 30, 37, 38, 40, 48, 51, 63, 67, 74, 78, 82, 82, 84, 90, 95, 96, 98, 100, 106, 106, 110, 116, 119, 122, 123, 128, 128, 132, 135, 148, 172, 182, 185, 203, 207, 256, 269, 282, 286, 394, 394, 409, 410, 619, 619, 648, 649, 692, 696, 765, 769, 891, 891, 902, 907, 1011, 1012, 1018, 1020, 1026, 1028, 1047, 1048, 1062, 1063, 1079, 1079, 1080, 1080, 1178, 1179, 1211, 1216, 1293, 1295, 1365, 1367, 1406, 1406, 1509, 1509, 1569, 1569, 1639, 1642, 1660, 1660, 3156, 3156, 3182, 3182, 3207, 3207, 3210, 3211, 3216, 3217, 3371, 3377], "q = (1, 0, 1/2)": [-4, -4, 31, 31, 41, 41, 50, 50, 64, 64, 66, 66, 76, 76, 83, 83, 92, 92, 101, 101, 104, 104, 109, 109, 115, 115, 120, 120, 128, 128, 135, 135, 161, 161, 185, 185, 206, 206, 264, 264, 282, 282, 394, 394, 409, 409, 619, 619, 649, 649, 695, 695, 768, 768, 894, 894, 905, 905, 1011, 1011, 1019, 1019, 1027, 1027, 1047, 1047, 1063, 1063, 1079, 1079, 1080, 1080, 1178, 1178, 1213, 1213, 1294, 1294, 1366, 1366, 1406, 1406, 1509, 1509, 1569, 1569, 1640, 1640, 1660, 1660, 3156, 3156, 3182, 3182, 3207, 3207, 3210, 3210, 3216, 3216, 3373, 3373], "q = (1/2, 1/2, 0)": [16, 26, 33, 34, 37, 42, 44, 51, 54, 60, 61, 65, 69, 73, 80, 84, 87, 91, 93, 96, 100, 103, 109, 113, 114, 118, 124, 126, 128, 129, 134, 136, 145, 168, 176, 189, 204, 207, 260, 263, 284, 285, 394, 395, 408, 410, 618, 619, 648, 649, 692, 697, 765, 768, 891, 892, 902, 906, 1011, 1012, 1019, 1020, 1026, 1028, 1047, 1049, 1062, 1063, 1078, 1079, 1080, 1080, 1179, 1180, 1212, 1214, 1292, 1294, 1366, 1367, 1406, 1406, 1508, 1509, 1569, 1570, 1639, 1640, 1660, 1660, 3156, 3156, 3182, 3182, 3207, 3207, 3210, 3211, 3216, 3216, 3372, 3375], "q = (1/2, 1/2, 1/2)": [20, 29, 34, 35, 37, 42, 52, 55, 56, 61, 65, 68, 71, 72, 75, 81, 87, 91, 94, 95, 100, 102, 109, 113, 114, 115, 121, 125, 131, 132, 135, 137, 152, 167, 183, 187, 205, 207, 260, 262, 281, 284, 394, 395, 409, 410, 618, 619, 648, 649, 696, 697, 768, 769, 893, 894, 904, 905, 1011, 1012, 1019, 1020, 1027, 1027, 1047, 1049, 1062, 1063, 1078, 1079, 1080, 1080, 1179, 1180, 1212, 1214, 1292, 1294, 1366, 1366, 1406, 1406, 1508, 1509, 1569, 1570, 1639, 1640, 1660, 1660, 3156, 3156, 3182, 3182, 3207, 3207, 3210, 3210, 3216, 3216, 3371, 3374], "q = (0, 0, 1/2)": [23, 23, 30, 30, 39, 39, 44, 44, 58, 58, 67, 67, 74, 74, 78, 78, 84, 84, 90, 90, 106, 106, 113, 113, 118, 118, 124, 124, 128, 128, 134, 134, 153, 153, 185, 185, 210, 210, 258, 258, 280, 280, 395, 395, 410, 410, 618, 618, 648, 648, 697, 697, 769, 769, 894, 894, 905, 905, 1011, 1011, 1020, 1020, 1027, 1027, 1048, 1048, 1062, 1062, 1079, 1079, 1080, 1080, 1180, 1180, 1213, 1213, 1293, 1293, 1366, 1366, 1407, 1407, 1508, 1508, 1569, 1569, 1639, 1639, 1660, 1660, 3156, 3156, 3182, 3182, 3207, 3207, 3210, 3210, 3216, 3216, 3372, 3372]}, "dispersion_cm-1": {"(ζ, 0, 0)": {"ζ = 0": [0, 0, 0, 31, 37, 43, 44, 51, 55, 60, 64, 65, 67, 69, 72, 79, 89, "…", 3211, 3216, 3216, 3371, 3373], "ζ = 1/2*": [16, 17, 27, 36, 36, 40, 45, 50, 53, 59, 66, 69, 70, 74, 80, "…", 3211, 3216, 3217, 3371, 3375], "ζ = 1": [-11, -9, 24, 30, 37, 38, 40, 48, 51, 63, 67, 74, 78, 82, 82, "…", 3211, 3216, 3217, 3371, 3377]}, "(0, ζ, 0)": {"ζ = 0": [0, 0, 0, 31, 37, 43, 44, 45, 55, 59, 64, 65, 68, 68, 74, 79, 89, "…", 3210, 3216, 3216, 3373, 3379], "ζ = 1/2*": [10, 14, 22, 31, 38, 39, 44, 53, 54, 60, 64, 66, 72, 74, 77, "…", 3210, 3216, 3216, 3372, 3378], "ζ = 1": [-11, -9, 24, 30, 37, 38, 40, 48, 51, 63, 67, 74, 78, 82, 82, "…", 3211, 3216, 3217, 3371, 3377]}, "(0, 0, ζ)": {"ζ = 0": [0, 0, 0, 31, 37, 43, 44, 46, 55, 59, 64, 65, 67, 69, 72, 79, 89, "…", 3210, 3216, 3216, 3371, 3373], "ζ = 1/4*": [15, 16, 26, 26, 38, 42, 44, 46, 52, 55, 60, 67, 68, 72, 76, "…", 3210, 3216, 3216, 3371, 3373], "ζ = 1/2": [23, 23, 30, 30, 39, 39, 44, 44, 58, 58, 67, 67, 74, 74, 78, 78, 84, 84, 90, 90, 106, 106, 113, 113, 118, 118, 124, 124, 128, 128, "…", 3182, 3182, 3207, 3207, 3210, 3210, 3216, 3216, 3372, 3372]}}, "density_of_states": {"bin_width_cm-1": 200, "percent_of_modes": [35, 8, 2, 8, 4, 16, 6, 6, 4, 0, 0, 0, 0, 0, 0, 4, 8], "percent_imaginary": 0.1}, "mean_frequency_cm-1": null, "zero_point_energy_meV_per_atom": null, "vibrational_entropy_J_per_K_mol_atoms": null, "isochoric_heat_capacity_J_per_K_mol_atoms": null}, "ground_state": {"method": "r²SCAN+rVV10", "program": "our DFT code", "energy_above_hull_meV_per_atom": 131, "magnetic_order": "none"}, "notes_on_the_results": {"notes": ["The force constants are from frozen waves at 6 distinct wavevectors, on a superlattice that is at least 14 Å across. One more wave was calculated, where the interpolation was imaginary. One further wave was calculated apart, and the interpolation doesn't use it.", "It isn't settled whether any mode is imaginary. The lowest calculated mode is 11i cm⁻¹ at the zone-boundary point q = (1, 0, 0). That mode's stiffness is within the calculation's noise of zero. It has 37% of its kinetic energy on Cl, 34% on C and 16% on Bi. H moves furthest.", "The sums over the modes don't count as values, since they need every mode to be real, which is in doubt. With every imaginary mode taken as a real one of the same size, the sums over the zone give a mean frequency of 926 cm⁻¹, a zero-point energy of 172.3 meV per atom, and at 298 K an entropy of 19.7 and a heat capacity of 12.6 J/(K·mol of atoms). The lowest gap in the spectrum runs from 222 to 255 cm⁻¹.", "The dispersion's lines are in the reciprocal axes of the conventional cell, and run from Γ up to the wave that doubles the primitive cell. A point with * is interpolated, which is least sure for the lowest branches, and can make a real mode imaginary. At ζ = 0 the longitudinal modes have their shift for that direction. Here the interpolation may well make the lowest modes too soft. Only the lowest and the highest modes are listed, and … stands for the rest."]}, "run_times": {"this_property": ["Our DFT code, r²SCAN+rVV10 single point, 564 runs: from 7 s (34 atoms, 32 k-points) to 4.2 min (170 atoms, 9 k-points) on 16 vCPUs, summing to 7.7 h.", "Our DFT code, r²SCAN DFPT permittivity and Born charges with their ground state (34 atoms, 18 k-points, further k-points of its own for the field's response): 26 s on 16 vCPUs (AMD EPYC).", "phonopy, phonon spectrum and thermal properties from given force constants (34 atoms): 12 s on 4 vCPUs (AMD EPYC).", "phonopy, phonon density of states from given force constants (34 atoms): 5 s on 4 vCPUs (AMD EPYC).", "phonopy, phonon dispersion from given force constants (34 atoms): 2 s on 4 vCPUs (AMD EPYC).", "Together these used 124 vCPU-hours."]}}